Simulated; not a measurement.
{"material": "A free film of β (C2/m) Ga2O3 with (010) faces, 10 layers of cations thick, at its crystal's own lattice, with 7 × (HF taken up) on each face of the cell", "series": ["A free film of β (C2/m) Ga2O3 with (010) faces, 10 layers of cations thick, at its crystal's own lattice, with both faces ended alike. What changes is the ending.", "A free film of β (C2/m) Ga2O3 with (010) faces, 10 layers of cations thick, at its crystal's own lattice, with n × (HF taken up) on each face of the cell. What changes is the number n."], "method": "Plane-wave PAW DFT in VASP 6.6.1, with static nuclei and a 600 eV cutoff, on a neutral periodic film of Ga40O60F14H14 with 14 Å of vacuum and a dipole correction. It was cut from the crystal's r²SCAN+rVV10 structure (indexed on a cell of 12.246, 3.042 and 5.813 Å at 90.0°, 103.8° and 90.0°), with a face of 5.813 × 12.242 Å at 76.3°. Energies are on a 3×1 k-mesh that is shifted off Γ. There is no vibrational energy, substrate or electrode. The learned potential PET-MAD, with an electrostatic term of ours, relaxed 3328 arrangements of a face on 4 cuts of the crystal, with the inside held, and then 112 whole films. With its steps, r²SCAN+rVV10 relaxed 8 structures, and this is the lowest that keeps the phase. The others ended +0.01, +0.02, +0.08, +0.14, +0.70, +0.76 and +0.92 eV from it. No larger cell was searched, and no other phase unless the film fell into it. Every atom was free, with no symmetry. The other functionals' values are single points on that structure and on its crystal's. By our own marks, a film keeps its phase if at most a twentieth of its middle layers' bonds break, as few are new, and as vectors they lie within 0.35 Å of the crystal's on average. A bond that moves by over 1.2 Å counts as broken.", "known_errors": ["We have no measured energy for this sort of ending.", "The crystals' ionisation energies in HSE06, one-shot or self-consistent, against 9 from photoemission on oxides and GaN: 7% off on average (our mark is 10%), and 3 are too large in size; the changes between them are 71% off (mark 50%), and 24 of 27 go the right way. This missed our marks.", "A search with twice the effort, from another seed, found a lower form, by over 0.02 J/m², in 3 of 34 films with an ending or moved ions that keep their phase. The largest gain was 0.09 J/m², or 8% of their mean surface energy.", "The records give the forms so found, but a film with no such start may have missed as much.", "With hydrogen on the faces, the levels depend on which of several nearly tied arrangements is lowest. In 33 of our first 94 watered films with several forms, those within 0.1 eV of each other differed by over 0.5 eV in the vacuum's step, and by up to 1.9 eV, or 30% of an ionisation energy.", "In PBEsol, Quantum ESPRESSO's energies for each area differ from VASP's by 1.1% on average, in 82 of our bare films.", "On average over the 11 of our bare Ga2O3 films that had both, one-shot HSE06 differs from self-consistent HSE06 by 0.3% in the energy for each area, +0.09 eV (+1.2%) in the ionisation energy and +0.02 eV (+0.5%) in the gap."], "doubts": ["It was cut through a plane of cations, which left at least one face grooved or stepped, with its outer plane only partly filled. Its layers here are equal groups of cations in order of their heights as cut, and one may span two planes.", "Some of these results are doubtful; see the notes after them."], "thickness_at_the_crystal's_density_nm": 1.52, "r²SCAN+rVV10_phase": "Of the 120 bonds that its middle has as cut, it has broken 0, and it has made 0 new. As vectors they lie 0.03 Å from the crystal's. The coordination there is 4.9. So it keeps its phase.", "energies": {"about": "The film's energy over that of its crystal and the gases, for the area of its two faces, so it's their mean. The cell takes up 14 HF, as free molecules at 0 K.", "surface_energy_J_per_m2": {"r²SCAN+rVV10": -1.048, "r²SCAN": -1.104, "PBEsol": -0.997, "LDA": -1.344}, "the_compound's_usual_phase": "β (C2/m)", "the_film's_energy_over_that_phase's_crystal_and_the_gases_meV_per_cation": {"r²SCAN+rVV10": -226.2, "r²SCAN": -238.2, "PBEsol": -215.1, "LDA": -290.0}, "coverage": "10.12 × (HF taken up) per nm²", "energy_of_the_change_from_the_bare_film_eV": {"for": "each (HF taken up)", "r²SCAN+rVV10": -1.744, "r²SCAN": -1.622, "PBEsol": -1.454, "LDA": -1.826, "methods_agree_on_the_sign": "yes"}}, "r²SCAN+rVV10_stress": {"about": "The film's stress beyond its crystal's, as the mean of its two faces. It's positive where a face would shrink, and x is along the cell's first axis.", "surface_stress_N_per_m": {"xx": -0.22, "yy": -0.65, "xy": -0.09}}, "levels_eV": {"the_top's_vacuum_over_the_bottom's": {"r²SCAN+rVV10": -1.03, "r²SCAN": -1.03, "PBEsol": -0.96, "LDA": -0.96}}, "r²SCAN+rVV10_structure": {"about": "Coordinations are Hoppe's effective ones, with their weighted bond lengths. An anion's charge is Bader's, with its hydrogens'. A face's anions are those down to 1.2 Å under its outer layer of cations.", "space_group_within_0.05_A": "P1", "its_cut_leaves_two_like_faces": false, "the_crystal": {"coordination": 4.9, "bond_A": 1.931, "bader_charge_e": 1.95, "anions": ["4 O on 3 cations at 1.89 Å, -1.30 e", "2 O on 4 cations at 2.01 Å, -1.30 e"]}, "layers_of_cations_from_the_top": {"coordination": [4.7, 4.9, 4.9, 4.9, 4.9, 4.9, 4.9, 4.9, 4.9, 5.7], "bond_A": [1.879, 1.916, 1.925, 1.927, 1.93, 1.93, 1.93, 1.93, 1.927, 1.94], "bader_charge_e": [2.03, 1.98, 1.96, 1.95, 1.95, 1.95, 1.95, 1.96, 1.97, 2.07]}, "each_face's_anions_and_any_foreign_ones_inside": {"top": ["2 F on 1 cation at 1.83 Å, -0.76 e", "5 F on 2 cations at 1.98 Å, -0.77 e", "4 O on 3 cations at 1.89 Å, -1.28 e", "3 OH on 2 cations at 1.91 Å, -0.62 e", "1 OH2 on 0 cations, +0.07 e", "1 OH2 on 1 cation at 1.88 Å, +0.06 e"], "bottom": ["4 F on 1 cation at 1.83 Å, -0.76 e", "3 F on 2 cations at 1.95 Å, -0.76 e", "2 O on 3 cations at 1.90 Å, -1.29 e", "2 O on 4 cations at 2.00 Å, -1.31 e", "3 OH on 2 cations at 1.90 Å, -0.62 e", "2 OH2 on 1 cation at 1.98 Å, +0.08 e"]}, "cell_A": [[5.813, 0.0, 0.0], [2.898, 11.894, 0.0], [0.0, 0.0, 32.7]], "fractional_positions": {"H": "0.0487 0.0401 0.7854; 0.6009 0.2980 0.7804; 0.4032 0.4054 0.7659; 0.6963 0.4313 0.7545; 0.9295 0.4920 0.7412; 0.4799 0.6987 0.7014; 0.5347 0.2914 0.6992; 0.3630 0.9691 0.2871; 0.7989 0.0407 0.2862; 0.1864 0.7963 0.2526; 0.8919 0.4748 0.2429; 0.9388 0.7947 0.2389; 0.7436 0.2449 0.2379; 0.6683 0.3608 0.2146", "F": "0.6815 0.1653 0.7841; 0.4967 0.9942 0.7625; 0.2035 0.5157 0.7300; 0.5645 0.8189 0.7208; 0.1086 0.8189 0.7183; 0.4293 0.1738 0.7172; 0.9134 0.1771 0.7170; 0.5813 0.8356 0.2734; 0.9113 0.1603 0.2703; 0.3797 0.1705 0.2687; 0.2527 0.4995 0.2647; 0.3711 0.6940 0.2317; 0.1011 0.3504 0.2261; 0.8529 0.6877 0.2239", "O": "0.5589 0.3814 0.7780; 0.0210 0.9902 0.7640; 0.7807 0.4755 0.7323; 0.7543 0.9962 0.6869; 0.2591 0.0029 0.6816; 0.4453 0.6545 0.6785; 0.5618 0.3418 0.6778; 0.8930 0.6778 0.6772; 0.1138 0.3229 0.6756; 0.2423 0.5043 0.6348; 0.7631 0.4956 0.6347; 0.6071 0.8288 0.6342; 0.0555 0.8400 0.6333; 0.4023 0.1699 0.6330; 0.9488 0.1588 0.6328; 0.7411 0.0030 0.5891; 0.4518 0.6647 0.5882; 0.5532 0.3366 0.5875; 0.8949 0.6741 0.5872; 0.2638 0.9957 0.5871; 0.1101 0.3256 0.5867; 0.2421 0.5043 0.5415; 0.7616 0.4964 0.5413; 0.6137 0.8268 0.5411; 0.3900 0.1727 0.5409; 0.9435 0.1649 0.5407; 0.0592 0.8342 0.5406; 0.7412 0.0039 0.4953; 0.4452 0.6661 0.4950; 0.5568 0.3348 0.4946; 0.1113 0.3270 0.4946; 0.8910 0.6733 0.4946; 0.2608 0.9960 0.4943; 0.2416 0.5040 0.4484; 0.6120 0.8276 0.4483; 0.9439 0.1650 0.4482; 0.3894 0.1726 0.4482; 0.7596 0.4966 0.4481; 0.0567 0.8353 0.4479; 0.1094 0.3274 0.4022; 0.4456 0.6660 0.4022; 0.8910 0.6734 0.4020; 0.5539 0.3353 0.4018; 0.7391 0.0051 0.4011; 0.2589 0.9953 0.4007; 0.9406 0.1660 0.3562; 0.6150 0.8276 0.3562; 0.3841 0.1749 0.3557; 0.2352 0.5057 0.3551; 0.0600 0.8332 0.3548; 0.7589 0.4952 0.3548; 0.4501 0.6620 0.3107; 0.1007 0.3275 0.3097; 0.5444 0.3389 0.3092; 0.8910 0.6747 0.3092; 0.7413 0.0023 0.3089; 0.2505 0.9992 0.3086; 0.7550 0.5018 0.2609; 0.0201 0.8390 0.2575; 0.6083 0.2990 0.2249", "Ga": "0.7208 0.0744 0.7386; 0.2857 0.9307 0.7311; 0.1910 0.5904 0.6816; 0.8153 0.4067 0.6806; 0.8433 0.8369 0.6785; 0.1669 0.1638 0.6771; 0.7135 0.0828 0.6382; 0.2949 0.9134 0.6348; 0.6705 0.6575 0.6340; 0.3364 0.3421 0.6331; 0.2104 0.5915 0.5882; 0.7957 0.4088 0.5878; 0.8467 0.8421 0.5868; 0.1577 0.1571 0.5865; 0.7044 0.0902 0.5424; 0.6593 0.6588 0.5411; 0.3447 0.3413 0.5409; 0.2987 0.9084 0.5408; 0.2061 0.5912 0.4949; 0.7963 0.4094 0.4946; 0.1558 0.1585 0.4945; 0.8456 0.8416 0.4944; 0.6573 0.6592 0.4485; 0.7046 0.0901 0.4484; 0.3440 0.3413 0.4484; 0.2969 0.9096 0.4476; 0.1560 0.1582 0.4020; 0.2062 0.5914 0.4019; 0.8443 0.8425 0.4017; 0.7945 0.4091 0.4015; 0.6619 0.6574 0.3561; 0.3372 0.3437 0.3559; 0.6975 0.0950 0.3547; 0.3004 0.9061 0.3543; 0.1448 0.1615 0.3099; 0.8464 0.8405 0.3094; 0.2031 0.5954 0.3089; 0.7872 0.4109 0.3073; 0.3386 0.3310 0.2636; 0.6401 0.6669 0.2621"}}, "notes_on_the_results": {"doubts": ["The bare film that its change counts from lies on another cut of the crystal, so that change includes rearranging the film from one cut to the other.", "Some of its molecules are on no cation, and can turn at little cost, so its levels and the vacuum's step are those of just one of many nearly tied arrangements."]}, "run_times": ["a crystal's r²SCAN+rVV10 relaxation in VASP, with steps from PET-MAD (10 atoms): 616 s on 16 vCPUs (AMD EPYC).", "a search of the faces with the learned potential PET-MAD, 12 runs (100 to 128 atoms): 266 to 1,573 s each on 16 vCPUs (AMD EPYC, Intel Xeon).", "a film's r²SCAN+rVV10 relaxation in VASP, with steps from PET-MAD, 16 runs (100 to 128 atoms): 1,239 to 3,937 s each on 32 vCPUs (AMD EPYC, Intel Xeon).", "relaxations with the learned potential PET-MAD, 6 runs (100 to 128 atoms): 37 to 78 s each on 8 vCPUs (AMD EPYC, Intel Xeon).", "a film's single points in VASP, in r²SCAN+rVV10, r²SCAN, PBEsol and the LDA, with Bader's charges by critic2, 2 runs (100 to 128 atoms): 3,242 to 5,371 s each on 32 vCPUs (AMD EPYC, Intel Xeon).", "a crystal's single points in VASP, in r²SCAN+rVV10, r²SCAN, PBEsol and the LDA, with Bader's charges by critic2 (10 atoms): 716 s on 8 vCPUs (AMD EPYC).", "a crystal's single points in VASP, in r²SCAN+rVV10, r²SCAN, PBEsol and the LDA, with Bader's charges by critic2 (10 atoms): 281 s on 16 vCPUs (Intel Xeon).", "a molecule's r²SCAN+rVV10 relaxation in VASP, and its single points in the other functionals (2 atoms): 496 s on 16 vCPUs (AMD EPYC).", "a crystal's one-shot HSE06 single point in VASP, after one in r²SCAN+rVV10, 2 runs (10 atoms): 464 to 1,780 s each on 16 vCPUs (AMD EPYC)."]}